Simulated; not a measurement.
{"formula": "Ba2Ca2Bi2S", "space_group": "I4/mmm", "property": "refractive index and optical absorption", "method": {"name": "r²SCAN+rVV10 by independent particles, moved to HSE06's gap, without excitons, local fields, phonons or spin–orbit coupling", "program": "dft", "known_error": "In our test on PbTe, whose gap spin–orbit coupling nearly closes, this method falsely made it a solar cell of 28% efficiency."}, "notes": ["If p, d or f levels of Bi form a band edge, spin–orbit coupling mixes them, which can shrink the spread between polarisations.", "The onsets share the error of HSE06's gap. In our tests on 56 compounds of Tl, Pb or Bi, HSE06 without spin–orbit coupling missed the measured gap by 0.5 eV on average, and was usually too wide.", "Coordinates of k are in the reciprocal axes of the conventional cell.", "The remaining notes are on the crystal's structure and ground state.", "The ground state's two gaps alone don't show whether spin–orbit coupling has inverted the bands.", "Without spin–orbit coupling, the gap in r²SCAN+rVV10 of a compound of Pb, Bi or Po can be far wider than the real one, as it is in PbTe and Bi₂Te₃.", "With spin–orbit coupling a gap in r²SCAN+rVV10 is usually too narrow, unless the bands are inverted, so it needn't be nearer the real one than the gap without."], "caution": "Some of these results are doubtful; see the notes after them.", "values": {"refractive_index_at_long_wavelengths": 3.06, "electronic_permittivity": 9.35, "refractive_index_at_589_nm": 3.93, "refractive_index_at_589_nm_by_polarisation": {"across c": 3.99, "along c": 3.83}, "birefringence_at_long_wavelengths": 0.184, "birefringence_at_589_nm": 0.162, "abbe_number": null, "onset_of_direct_absorption_at_1_per_μm_eV": 1.02, "onset_above_band_gap_eV": 0.02, "onset_of_direct_absorption_at_10_per_μm_eV": 1.83, "direct_absorption_at_589_nm_per_μm": 20, "efficiency_of_an_ideal_solar_cell_0.5_μm_thick_by_direct_absorption_percent": 30.1}, "structure": {"cell": {"a": 5.262, "c": 18.176}, "sites": [["Ba", "4e", 0, 0, 0.173], ["Ca", "4c", 0, 0.5, 0], ["Bi", "4e", 0, 0, 0.373], ["S", "2a", 0, 0, 0]], "relaxed_in": "r²SCAN+rVV10", "starting_structure": "a calculated one from the Alexandria database"}, "ground_state": {"method": "r²SCAN+rVV10", "program": "dft", "energy_above_hull_meV_per_atom": 0, "magnetic_order": "none"}, "notes_on_the_results": {"notes": ["Spin–orbit coupling takes much of HSE06's gap, so this spectrum, which lacks it, may be far from the real one.", "Every transition is moved up by 0.21 eV, which makes the least direct gap 0.99 eV, as in HSE06. That is also its band gap.", "The transition across r²SCAN+rVV10's least direct gap, at the zone-boundary point k = (0, 0, 1), is allowed: its Kane energy 2|p|²/m is 2.7 eV, as a mean over polarisations (4.0 across c and 0.00 along c). That is summed over the 2 transitions within about 0.03 eV of the lowest.", "Some polarisation reaches 1 per μm at 1.01 eV, and at 1.50 eV all of them do, a spread of 0.49 eV. By axis, it is first reached at 1.01 eV across c and 1.50 eV along c.", "Up to 8 eV, the mean ε₂, smoothed, has peaks of 11 at 2.8 eV and 10 at 4.0 eV.", "Light of 589 nm lies above the direct gap, so the index there is the real part of a complex one, which we haven't tested and which can change fast with the wavelength. The mean index doesn't rise from 656 nm to 486, where it is 3.74 and 3.47, so it has no Abbe number.", "Sunlight (AM1.5G) offers 48.5 mA/cm² above the band gap of 0.99 eV, of which a film 500 nm thick on a mirror, with no reflection at its front, absorbs 46.3. With only the radiative loss of a perfect absorber with that gap, a film's efficiency would be 30.1%.", "Spin–orbit coupling, which is left out, narrows the least direct gap by 0.56 eV, and may move the onsets by as much. A solar cell's efficiency could be far from this one.", "Spin–orbit coupling may invert these bands, which would make this spectrum's edge false."]}, "run_times": {"this_property": ["HSE06 single point with band energies (7 atoms, 75 k-points, bands at 2 k-points): 44 s on 16 vCPUs (AMD EPYC).", "r²SCAN+rVV10 single point with independent-particle optics, 2 runs (7 atoms, 147 k-points): 12 s (1 k-point for the optics, 33 empty bands) and 65 s (64 empty bands) on 4 vCPUs (AMD EPYC).", "Together these used 17 vCPU-minutes."]}}